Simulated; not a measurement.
{"formula": "C22H24CuN4O4", "space_group": "P-1", "property": "electric field gradients and quadrupole couplings", "method": {"name": "r²SCAN+rVV10", "program": "dft", "known_error": "In our tests on 74 crystals, none a known magnet or with a U, 83 quadrupole couplings lay typically 10% from the measured ones, but small ones can be far off, and in four salts with nearly degenerate d orbitals Fe's Mössbauer splittings were mostly 1.6 to 3 times too large."}, "notes": ["The gradients are for atoms at rest. Vzz is the tensor's principal value of largest size. A coupling is the size of eQVzz/h, for the isotope's tabulated quadrupole moment Q (Stone, IAEA, INDC(NDS)-0833, 2021). A site's number counts its element's sites in the structure's order.", "The gradients are those of the magnetic state, whose order, uneven filling of the orbitals or slight distortion can give a site a gradient or an asymmetry that the structure's symmetry forbids. Where it makes a site's atoms differ, the largest is given. An NQR line leaves out the hyperfine field of that order, which would split it.", "Our tests had no ²H, and no ¹⁴N in a molecule. Where water or a CH₃, NH₃ or NH₄ group turns, a measured coupling is an average, and can be far smaller.", "The remaining notes are on the crystal's structure and ground state.", "r²SCAN binds monovalent Cu in oxides too weakly against divalent Cu and the metal, by about 0.1 eV for each Cu atom in our test against measurement. So it makes Cu₂O unstable against CuO and Cu, though the real one is stable.", "Without a U, the gap in r²SCAN+rVV10 of a compound with moments on an open d shell can be several times too narrow.", "r²SCAN+rVV10 can choose the wrong magnetic order, or give one to a crystal that really has none."], "caution": "Some of these results are doubtful; see the notes after them.", "values": {"sites": {"N1": {"Vzz_1e21_V_per_m2": 4.0, "asymmetry": 0.92, "isotope": "14N", "quadrupole_coupling_size_MHz": 1.98, "highest_NQR_line_MHz": 1.94}, "N2": {"Vzz_1e21_V_per_m2": -4.4, "asymmetry": 0.69, "isotope": "14N", "quadrupole_coupling_size_MHz": 2.18, "highest_NQR_line_MHz": 2.01}, "H1": {"Vzz_1e21_V_per_m2": 2.76, "asymmetry": 0.02, "isotope": "2H", "quadrupole_coupling_size_MHz": 0.191, "highest_NQR_line_MHz": 0.144}, "H2": {"Vzz_1e21_V_per_m2": 2.77, "asymmetry": 0.01, "isotope": "2H", "quadrupole_coupling_size_MHz": 0.191, "highest_NQR_line_MHz": 0.144}, "H3": {"Vzz_1e21_V_per_m2": 2.91, "asymmetry": 0.07, "isotope": "2H", "quadrupole_coupling_size_MHz": 0.201, "highest_NQR_line_MHz": 0.154}, "H4": {"Vzz_1e21_V_per_m2": 2.76, "asymmetry": 0.04, "isotope": "2H", "quadrupole_coupling_size_MHz": 0.19, "highest_NQR_line_MHz": 0.145}, "H5": {"Vzz_1e21_V_per_m2": 2.83, "asymmetry": 0.06, "isotope": "2H", "quadrupole_coupling_size_MHz": 0.195, "highest_NQR_line_MHz": 0.149}, "H6": {"Vzz_1e21_V_per_m2": 2.74, "asymmetry": 0.04, "isotope": "2H", "quadrupole_coupling_size_MHz": 0.189, "highest_NQR_line_MHz": 0.144}, "H7": {"Vzz_1e21_V_per_m2": 2.93, "asymmetry": 0.07, "isotope": "2H", "quadrupole_coupling_size_MHz": 0.202, "highest_NQR_line_MHz": 0.155}, "H8": {"Vzz_1e21_V_per_m2": 2.57, "asymmetry": 0.19, "isotope": "2H", "quadrupole_coupling_size_MHz": 0.177, "highest_NQR_line_MHz": 0.141}, "H9": {"Vzz_1e21_V_per_m2": 2.9, "asymmetry": 0.07, "isotope": "2H", "quadrupole_coupling_size_MHz": 0.201, "highest_NQR_line_MHz": 0.154}, "H10": {"Vzz_1e21_V_per_m2": 2.88, "asymmetry": 0.08, "isotope": "2H", "quadrupole_coupling_size_MHz": 0.199, "highest_NQR_line_MHz": 0.153}, "H11": {"Vzz_1e21_V_per_m2": 2.7, "asymmetry": 0.03, "isotope": "2H", "quadrupole_coupling_size_MHz": 0.186, "highest_NQR_line_MHz": 0.141}, "H12": {"Vzz_1e21_V_per_m2": 2.69, "asymmetry": 0.03, "isotope": "2H", "quadrupole_coupling_size_MHz": 0.186, "highest_NQR_line_MHz": 0.141}, "Cu": {"Vzz_1e21_V_per_m2": -5.39, "asymmetry": 0.86, "Vzz_axis": "at 89° to its shortest bond (to N)", "isotope": "63Cu", "quadrupole_coupling_size_MHz": 28.6, "highest_NQR_line_MHz": 16.0}, "C1": {"Vzz_1e21_V_per_m2": 3.98, "asymmetry": 0.44}, "C2": {"Vzz_1e21_V_per_m2": -0.62, "asymmetry": 0.86}, "C3": {"Vzz_1e21_V_per_m2": 0.82, "asymmetry": 0.81}, "C4": {"Vzz_1e21_V_per_m2": 2.54, "asymmetry": 0.26}, "C5": {"Vzz_1e21_V_per_m2": 2.46, "asymmetry": 0.33}, "C6": {"Vzz_1e21_V_per_m2": -2.31, "asymmetry": 0.14}, "C7": {"Vzz_1e21_V_per_m2": 2.49, "asymmetry": 0.14}, "C8": {"Vzz_1e21_V_per_m2": -2.22, "asymmetry": 0.53}, "C9": {"Vzz_1e21_V_per_m2": 2.49, "asymmetry": 0.14}, "C10": {"Vzz_1e21_V_per_m2": -0.35, "asymmetry": 0.25}, "C11": {"Vzz_1e21_V_per_m2": -2.59, "asymmetry": 0.11}, "O1": {"Vzz_1e21_V_per_m2": 9.54, "asymmetry": 0.71, "isotope": "17O", "quadrupole_coupling_size_MHz": 5.91, "highest_NQR_line_MHz": 1.64}, "O2": {"Vzz_1e21_V_per_m2": -14.0, "asymmetry": 0.39, "isotope": "17O", "quadrupole_coupling_size_MHz": 8.65, "highest_NQR_line_MHz": 2.52}}}, "structure": {"cell": {"a": 7.261, "b": 8.252, "c": 8.762, "alpha": 81.04, "beta": 84.85, "gamma": 73.98}, "sites": [["N", "2i", 0.2646, 0.86, 0.992], ["N", "2i", 0.4297, 0.2354, 0.9509], ["H", "2i", 0.0639, 0.7452, 0.4919], ["H", "2i", 0.1125, 0.3568, 0.539], ["H", "2i", 0.1367, 0.7337, 0.7468], ["H", "2i", 0.1794, -0.0145, 0.4884], ["H", "2i", 0.1672, 0.4782, 0.1281], ["H", "2i", 0.2346, 0.1491, 0.3541], ["H", "2i", 0.2917, 0.5791, 0.3385], ["H", "2i", 0.3052, 0.2514, 0.8947], ["H", "2i", 0.3674, 0.5196, 0.6021], ["H", "2i", 0.3681, 0.9359, 0.1814], ["H", "2i", 0.4153, 0.0069, 0.6653], ["H", "2i", 0.4661, 0.1803, 0.5397], ["Cu", "1a", 0, 0, 0], ["C", "2i", 0.0555, 0.1803, 0.7299], ["C", "2i", 0.0752, 0.2355, 0.5573], ["C", "2i", 0.2263, 0.102, 0.4778], ["C", "2i", 0.287, 0.6897, 0.7718], ["C", "2i", 0.3164, 0.4289, 0.1568], ["C", "2i", 0.3575, 0.7493, 0.8888], ["C", "2i", 0.388, 0.4851, 0.2741], ["C", "2i", 0.3964, 0.8631, 0.0857], ["C", "2i", 0.4173, 0.5721, 0.6916], ["C", "2i", 0.4235, 0.062, 0.5432], ["C", "2i", 0.4478, 0.3112, 0.0759], ["O", "2i", 0.0007, 0.045, 0.7712], ["O", "2i", 0.0938, 0.2643, 0.8243]], "relaxed_in": "r²SCAN+rVV10", "starting_structure": "a measured one from the Crystallography Open Database"}, "ground_state": {"method": "r²SCAN+rVV10", "program": "dft", "energy_above_hull_meV_per_atom": 148, "magnetic_order": "ferromagnetic", "kind_of_order_is_decided_in_this_method": false}, "notes_on_the_results": {"notes": ["By Löwdin's projections, Cu's d orbitals hold 9.32 electrons, and dxy + dx²−y² − (dxz + dyz)/2 − dz² is −0.56, with z along the axis of Vzz. These counts move charge from anions to cations, so they compare only between sites with like neighbours, and to about 0.03 electron. A positive imbalance makes Vzz more positive, but uneven p orbitals, which aren't counted, often outweigh it.", "Where the asymmetry is near 1, Vzz's sign and axis say little.", "The remaining notes are on the crystal's structure and ground state.", "Its volume ends 6% smaller than in the measured structure from which it began. The calculation leaves out thermal and zero-point expansion.", "The magnetic order is undecided, since the lowest states are too close to rank with confidence. The spins lie 7.3 Å or more apart and hardly couple, so they would be paramagnetic at all but the lowest temperatures."]}, "run_times": {"this_property": ["r²SCAN+rVV10 single point with electric field gradients (55 atoms, 96 k-points, spin-polarised): 61 s on 16 vCPUs (AMD EPYC).", "r²SCAN+rVV10 single point (55 atoms, 96 k-points, spin-polarised): 91 s on 16 vCPUs (AMD EPYC).", "Together these used 41 vCPU-minutes."]}}